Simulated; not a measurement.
{"formula": "Zr3Pd2PtIn3", "space_group": "P-62m", "property": "surface energy and work function", "of": {"face": "(1 1 -2 1)", "terminations": ["half a plane of Pt, with In at 0.11 Å beneath it as cut", "half a plane of Pt, with 2 Pd at 1.30 Å beneath it as cut"]}, "method": {"name": "r²SCAN on a slab", "program": "dft", "known_error": "In our r²SCAN tests, work functions were 0.2 eV too low on average and up to 0.7 (37 faces of 16 crystals), and five elements' mean surface energies within 21% of measurement; compounds' are untested."}, "notes": ["The surface stress is rough: in our test on one face of a metal, it went from 0.8 to 1.9 N/m with the mesh and the thickness.", "The cut leaves half of one plane on each side, and a face that ends in a whole plane can have very different values.", "The cut breaks 13.3 Zr–In (3.10 to 3.18 Å), 8.9 Zr–Pd (2.93 Å), 5.9 Pt–In (2.72 Å), 4.4 Zr–Zr (3.65 Å), 3.0 Pd–In (2.75 Å) and 2.2 Zr–Pt (2.94 Å) bonds per nm², for the two new faces together.", "The slab's two sides differ, so its energy and stress are their means, and any pair of numbers is in the order of the terminations.", "The slab is bare and stoichiometric. A learned potential (PET-OMat) chose its cut and starting positions, from which r²SCAN relaxed it, with its middle held. A reconstruction may have been missed, and no other thickness was tried.", "The values leave out spin–orbit coupling."], "values": {"mean_surface_energy_J_per_m2": 1.52, "work_function_eV": [4.33, 4.02], "mean_tensile_surface_stress_averaged_over_directions_N_per_m": 1.6, "outer_atoms_move_out_from_slab_middle_A": [{"Pt": -0.2}, {"Pt": -0.17}]}, "structure": {"cell": {"a": 7.465, "c": 3.648}, "sites": [["Zr", "3f", 0.3937, 0, 0], ["Pd", "2d", "1/3", "2/3", 0.5], ["Pt", "1a", 0, 0, 0], ["In", "3g", 0.7288, 0, 0.5]], "relaxed_in": "r²SCAN", "starting_structure": "a calculated one from the Open Quantum Materials Database", "slab": {"atoms": 72, "thickness_A": 10.4, "surface_cell": {"a": 8.31, "b": 16.62, "gamma": 77.8}}}, "ground_state": {"method": "r²SCAN", "program": "dft", "energy_above_hull_meV_per_atom": 40, "magnetic_order": "none"}, "notes_on_the_results": {"notes": ["Another cut of this face gives 1.46 J/m², as the mean of its two sides."]}, "run_times": {"this_property": ["The learned potential PET-OMat, first guess at the structure, which DFT may not use (9 atoms): 13 s on 4 vCPUs (AMD EPYC).", "The learned potential PET-OMat, screening and relaxations of candidate slabs, 3 runs (at most 112 atoms): from 49 s (1 face) to 4.0 min (10 faces) on 16 vCPUs (AMD EPYC), summing to 5.8 min.", "r²SCAN relaxation in a fixed cell, 6 runs (cell with vacuum): from 21 s (18 atoms, 50 k-points, 6 steps) to 6.9 min (72 atoms, 15 k-points, 6 steps) on 16 vCPUs, summing to 12 min.", "r²SCAN single point, 9 runs: from 20 s (18 atoms, 120 k-points, cell with vacuum) to 6.5 min (72 atoms, 28 k-points, cell with vacuum) on 16 vCPUs, summing to 21 min.", "r²SCAN single point, 3 runs (9 atoms): from 3.9 min (1,225 k-points) to 4.0 min (1,320 k-points) on 4 vCPUs (Intel Xeon), summing to 12 min.", "Together these used 11 vCPU-hours.", "These runs were for 6 cuts of its faces together."]}}